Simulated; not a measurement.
{"formula": "InSiS3", "space_group": "C2/m", "property": "band gap under pressure", "method": {"name": "r²SCAN+rVV10, from cells of slightly less and more volume with the shape and atoms relaxed, at 0 K", "program": "dft", "known_error": "In our tests of r²SCAN on nine mostly stiff crystals without moments, the gap's dE/d ln V was on average 1.0 eV from the measured one and its dE/dP 7 meV per GPa, though a soft crystal's error per GPa can be many times that."}, "notes": ["Its molecules, chains or layers are only weakly bound to one another, so the modulus, and any slope per GPa, is rough.", "The remaining notes are on the crystal's structure and ground state.", "The gap in r²SCAN+rVV10 is typically 20 to 30% too narrow, by our tests."], "caution": "Some of these results are doubtful; see the notes after them.", "structure": {"cell": {"a": 11.987, "b": 3.532, "c": 10.344, "beta": 91.49}, "sites": [["In", "4i", 0.0937, 0, 0.082], ["Si", "4i", 0.3942, 0, 0.2956], ["S", "4i", 0.1464, 0, 0.5897], ["S", "4i", 0.3091, 0, 0.1141], ["S", "4i", 0.4303, 0, 0.7359]], "relaxed_in": "r²SCAN+rVV10", "starting_structure": "a calculated one from the Alexandria database"}, "values": {"gap_slope_with_pressure_meV_per_GPa": -73.2, "gap_slope_with_log_volume_eV": 2.13, "least_direct_gap_slope_with_log_volume_eV": null, "hydrostatic_bulk_modulus_GPa": 29.1}, "ground_state": {"method": "r²SCAN+rVV10", "program": "dft", "energy_above_hull_meV_per_atom": 61, "band_gap_eV": 1.84, "magnetic_order": "none"}, "notes_on_the_results": {"notes": ["With 2% less and more volume (steps of 0.02 in ln V), and the shape and atoms relaxed, the pressure changes by +0.66 and −0.51 GPa, which is a bulk modulus of 29.1 GPa. Each 1% of volume changes a by 0.15%, b by 0.12% and c by 0.73%, and the angles too.", "The r²SCAN+rVV10 gap changes by −48 meV when squeezed and by +37 meV when stretched, so dE/d ln V is 2.13 eV and dE/dP is −73.2 meV per GPa.", "The least direct gap changes by +1 meV when squeezed and by −10 meV when stretched. Those make no single slope. The squeezed side alone gives a dE/d ln V of −0.06 eV and the stretched side −0.51, and neither counts as a result.", "The remaining notes are on the crystal's structure and ground state.", "The crystal lies 61 meV per atom above another structure of this formula, one built by analogy with a form of InSiTe₃, in space group P-31m."]}, "run_times": {"this_property": ["r²SCAN+rVV10 relaxation in a fixed cell, 9 runs (10 atoms, 192 k-points): from 8 s (1 step) to 19 s (5 steps) on 16 vCPUs (AMD EPYC), summing to 2.3 min.", "r²SCAN+rVV10 single point with band energies, 3 runs (10 atoms, 60 k-points): from 13 s (bands at 36 k-points) to 13 s (bands at 37 k-points) on 4 vCPUs (AMD EPYC), summing to 39 s.", "Together these used 39 vCPU-minutes."]}}